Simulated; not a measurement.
{"material": "Ca₅Sb₃ on GaN(0001)", "family": "contacts to nitride semiconductors", "design": {"semiconductor": "GaN", "face": "(0001)", "contact": "Ca5Sb3"}, "name": "Ca₅Sb₃ on GaN(0001)", "semiconductor": "GaN", "semiconductor_face": "(0001)", "contact": "Ca5Sb3", "contact_structure": "relaxed from COD 4002403", "contact_space_group": "P6_3/mcm", "spin": "none, so any magnetic order is left out", "terminating_element": null, "segregated_element": null, "method": "Periodic cells of alternating semiconductor and contact, each with two interfaces and its own orientation of the contact, which takes the strain. The learned potential PET-MAD chose each cell's endings and arrangement. Our DFT code then relaxed all but the semiconductor's middle in r²SCAN (PAW, 480 eV). A barrier joins r²SCAN's Fermi level to the bulk's HSE06 band edges through the electrostatic potential in that middle, with spin–orbit coupling in the valence edge. It is the named face's, and the interface energy is the mean of that face's and the opposite one's. The interface energy is against the bulk semiconductor and the strained contact, whose strain energy is the learned potential's, at the chemical potentials given, which are in the middle of any range that is left free, and against the pure element for any added atoms. That with no reservoir has each cell at the potentials that favour it least, of those that the two crystals allow. A relaxation has settled once its forces are under 0.12 eV/Å and the next step promises under 0.03 eV, or once they are under 0.35 eV/Å and two steps have gained under 0.03 eV.", "check_against_measurements": {"summary": "This method failed its comparison with measurements on such contacts. Against published electron barriers of 13 contacts on GaN and AlN, it was 1.16 eV off (root mean square), though studies of n-type and p-type layers differ by more than that among themselves. Within one study, the difference between two contacts was 1.00 eV off, which is worse than the 0.42 eV of predicting none. AlGaN₂, BN, most compounds and interface energies are unchecked. That comparison came before the search was made to favour stoichiometric faces, and a rerun of most of its cases was still worse than predicting none. The calculated gaps of GaN and AlN are 3.15 and 5.61 eV, against a measured 3.43 (Liu et al., MRS Proceedings) and 6.02 (Physical Review B 82, 075208, 2010). So these values are this method's, and aren't known to be a real contact's.", "properties": {}}, "notes": ["with one cell, the barrier is that of the arrangement found, and another search could give a different one", "on this polar face the barrier is rough, as the potential's slope in the semiconductor's middle is followed in a straight line to the face", "every interface is clean and at 0 K; the search lets the outer 3 to 4 Å of each crystal mix, which for a reactive metal can take up most or all of the contact, as that may be only 11 Å thick", "the search is short and can miss the lowest arrangement, and the barriers have no image lowering or band bending", "the k-mesh is shifted to leave out the zone's centre, so states at a band's very edge aren't sampled; a negative barrier means that the Fermi level lies in the band, and its size is rough", "VASP supplied the band edges' small steps from the k-mesh to the true extrema, and the spin–orbit shift", "in choosing the cells, any more or less N than a stoichiometric face has was priced at whichever end of the semiconductor's range of chemical potentials favours it least", "the search could add or remove outer atoms, so the element that meets the contact needn't be the one that usually ends this face"], "caution": "Some of these results are doubtful; see the notes after them.", "electron_barrier_eV": -0.05, "hole_barrier_eV": 3.2, "hse06_band_gap_eV": 3.15, "interface_energy_J_per_m2": 1.26, "interface_energy_with_no_reservoir_J_per_m2": 1.71, "values_are": "means over the cells", "cells_without_a_result": 0, "barrier_standard_error_eV": 0.27, "barrier_standard_error_is": "from the 0.27 eV by which such a contact's cells usually scatter", "chemical_potentials_against_the_elements_eV": {"Ga": -0.65, "N": -0.65, "Ca": -0.94, "Sb": -1.56}, "cells": [{"contact_face": "(0001)", "contact_strains_percent": [-6.9, -6.9], "area_angstrom2": 61.6, "formula": "Ca23Ga62N63Sb12", "electron_barrier_eV": -0.05, "hole_barrier_eV": 3.2, "interface_energy_J_per_m2": 1.26, "rough_electron_barrier_at_the_opposite_face_eV": 0.17, "depth_of_the_deepest_atom_whose_bonding_differs_from_the_bulks_angstrom": 5.5, "k_mesh": [4, 4, 1], "largest_force_eV_per_angstrom": 0.097, "relaxation_settled": true, "thickest_mixed_layer_angstrom": 0.0, "contact_atoms": 35, "contact_atoms_over_3.6_angstrom_from_the_semiconductors": 26, "structure_from_the_learned_potential": {"lattice_angstrom": [[-1.594, 8.284, 0.0], [-6.377, -5.523, 0.0], [-1.955, -5.274, 41.637]], "species": ["Ca", "Sb", "Sb", "Sb", "Ca", "Ca", "Ca", "Ca", "Ca", "N", "N", "N", "N", "N", "N", "N", "Ga", "Ga", "Ga", "Ga", "Ga", "Ga", "Ga", "N", "N", "N", "N", "N", "N", "N", "Ga", "Ga", "Ga", "Ga", "Ga", "Ga", "Ga", "N", "N", "N", "N", "N", "N", "N", "Ga", "Ga", "Ga", "Ga", "Ga", "Ga", "Ga", "N", "N", "N", "N", "N", "N", "N", "Ga", "Ga", "Ga", "Ga", "Ga", "Ga", "Ga", "N", "N", "N", "N", "N", "N", "N", "Ga", "Ga", "Ga", "Ga", "Ga", "Ga", "Ga", "N", "N", "N", "N", "N", "N", "N", "Ga", "Ga", "Ga", "Ga", "Ga", "Ga", "Ga", "N", "N", "N", "N", "N", "N", "N", "Ga", "Ga", "Ga", "Ga", "Ga", "Ga", "Ga", "Ga", "Ga", "N", "Ga", "N", "Ga", "N", "N", "N", "N", "N", "Ga", "Ga", "Ga", "Ga", "Ga", "Ga", "N", "N", "Ga", "N", "Ga", "Ga", "N", "N", "N", "N", "Ca", "Ca", "Ca", "Ca", "Sb", "Sb", "Sb", "Ca", "Ca", "Ca", "Ca", "Sb", "Sb", "Sb", "Ca", "Ca", "Ca", "Ca", "Ca", "Ca", "Sb", "Sb", "Sb", "Ca", "Ca", "Ca"], "cartesian_positions_angstrom": [[-4.714, -3.107, -15.622], [-5.197, -0.156, -14.481], [-3.61, 4.623, -14.469], [-0.645, 0.991, -14.361], [-3.235, 1.834, -12.703], [-1.579, 6.443, -12.487], [-6.599, -1.965, -12.398], [-3.166, -1.609, -12.402], [-6.194, 3.572, -12.372], [-4.779, -2.763, -10.911], [-6.459, -0.054, -10.775], [-7.874, 2.716, -10.767], [-4.742, 2.735, -10.758], [-3.189, 5.624, -10.771], [-3.185, 0.046, -10.749], [-1.636, 2.744, -10.733], [-4.813, -0.873, -10.084], [-4.717, 4.609, -10.079], [-6.402, -3.732, -10.072], [-1.56, -0.838, -10.025], [-1.673, 4.593, -10.02], [-6.32, 1.772, -10.021], [-3.183, 1.84, -9.949], [-4.787, -0.924, -8.139], [-4.778, 4.609, -8.137], [-6.368, -3.685, -8.132], [-1.586, -0.9, -8.092], [-6.358, 1.827, -8.089], [-1.61, 4.6, -8.088], [-3.187, 1.842, -8.043], [-4.779, -2.76, -7.483], [-3.193, 5.536, -7.456], [-7.954, 2.762, -7.456], [-6.379, -0.012, -7.456], [-3.195, -0.009, -7.447], [-1.58, 2.761, -7.445], [-4.784, 2.775, -7.444], [-4.781, -2.761, -5.53], [-6.376, -0.004, -5.511], [-3.192, -0.005, -5.505], [-4.783, 2.769, -5.503], [0.005, 0.002, -5.511], [-1.587, 2.76, -5.504], [-3.191, 5.526, -5.512], [-6.37, -3.681, -4.867], [-1.595, 4.603, -4.868], [-4.784, -0.924, -4.866], [-6.374, 1.839, -4.867], [-1.592, -0.918, -4.868], [-3.187, 1.841, -4.869], [-4.784, 4.608, -4.866], [-6.377, -3.682, -2.917], [-1.594, 4.602, -2.917], [-4.783, -0.92, -2.917], [-6.377, 1.841, -2.917], [-1.594, -0.92, -2.917], [-3.188, 1.841, -2.917], [-4.783, 4.602, -2.917], [-4.783, -2.761, -2.277], [-6.377, 0.0, -2.277], [-3.188, 0.0, -2.277], [-4.783, 2.761, -2.277], [0.0, 0.0, -2.277], [-1.594, 2.761, -2.277], [-3.188, 5.522, -2.277], [-4.783, -2.761, -0.32], [-6.377, 0.0, -0.32], [-3.188, 0.0, -0.32], [-4.783, 2.761, -0.32], [0.0, 0.0, -0.32], [-1.594, 2.761, -0.32], [-3.188, 5.522, -0.32], [-6.377, -3.682, 0.32], [-1.594, 4.602, 0.32], [-4.783, -0.92, 0.32], [-6.377, 1.841, 0.32], [-1.594, -0.92, 0.32], [-3.188, 1.841, 0.32], [-4.783, 4.602, 0.32], [-6.377, -3.682, 2.277], [-1.594, 4.602, 2.277], [-4.783, -0.92, 2.277], [-6.377, 1.841, 2.277], [-1.594, -0.92, 2.277], [-3.188, 1.841, 2.277], [-4.783, 4.602, 2.277], [-4.783, -2.761, 2.917], [-6.377, 0.0, 2.917], [-3.188, 0.0, 2.917], [-4.783, 2.761, 2.917], [0.0, 0.0, 2.917], [-1.594, 2.761, 2.917], [-3.188, 5.522, 2.917], [-4.814, -2.783, 4.998], [-6.365, -0.007, 5.009], [-3.252, -0.045, 4.971], [-4.781, 2.793, 4.903], [0.01, 0.033, 4.838], [-1.578, 2.747, 4.859], [-3.168, 5.544, 4.797], [-6.419, -3.711, 5.647], [-1.626, 4.585, 5.197], [-4.81, -1.001, 5.772], [-6.38, 1.873, 5.23], [-1.581, -0.938, 5.58], [-3.215, 1.832, 5.636], [-4.719, 4.668, 5.66], [-0.74, -0.51, 7.78], [-3.879, 5.09, 7.964], [-5.27, -1.269, 7.878], [-2.379, 2.283, 7.84], [-6.887, -4.014, 7.594], [-5.318, 2.348, 8.46], [-2.242, 4.096, 8.541], [-7.013, 1.53, 8.502], [-2.137, -1.392, 8.836], [-3.761, 1.426, 8.988], [-5.372, 4.173, 8.801], [-6.92, -0.455, 8.643], [-5.491, -3.176, 8.636], [-3.851, -0.499, 8.982], [-2.07, -1.469, 10.742], [-7.078, 1.535, 10.602], [-2.297, 4.141, 10.584], [-7.076, -0.344, 10.625], [-5.631, -3.281, 10.598], [-5.469, 4.2, 10.793], [-3.706, -0.483, 11.144], [-3.805, 1.435, 10.987], [-7.117, -4.129, 11.335], [-5.48, 2.337, 11.426], [-2.262, 2.458, 11.597], [-3.837, 5.035, 11.414], [-2.207, 7.805, 11.637], [-5.636, -1.426, 11.99], [-3.608, 3.664, 13.308], [-2.506, -0.907, 13.412], [-6.772, 2.07, 13.39], [-4.793, -3.33, 14.522], [-3.84, 1.207, 15.354], [-8.417, 0.203, 15.295], [-7.471, -2.84, 15.774], [-3.416, -1.623, 16.866], [-6.344, 2.625, 16.78], [-8.348, -0.042, 18.344], [-7.281, -5.352, 18.73], [-4.656, 4.35, 19.223], [-5.547, -0.292, 19.386], [-5.906, -3.102, 20.106], [-3.451, 1.68, 18.455], [-2.823, -0.992, 21.026], [-6.428, 2.189, 21.069], [-6.035, -0.719, 22.884], [-3.546, 4.024, 22.167], [-3.761, 1.202, 23.102], [-4.789, -3.431, 23.037], [-8.505, 1.007, 23.184], [-7.398, -4.317, 24.358], [-3.337, -1.585, 25.293], [-5.779, 2.343, 25.301]]}, "structure_relaxed_in_r2scan": {"lattice_angstrom": [[-1.594, 8.284, 0.0], [-6.377, -5.523, 0.0], [-2.005, -5.164, 41.601]], "species": ["Ca", "Sb", "Sb", "Sb", "Ca", "Ca", "Ca", "Ca", "Ca", "N", "N", "N", "N", "N", "N", "N", "Ga", "Ga", "Ga", "Ga", "Ga", "Ga", "Ga", "N", "N", "N", "N", "N", "N", "N", "Ga", "Ga", "Ga", "Ga", "Ga", "Ga", "Ga", "N", "N", "N", "N", "N", "N", "N", "Ga", "Ga", "Ga", "Ga", "Ga", "Ga", "Ga", "N", "N", "N", "N", "N", "N", "N", "Ga", "Ga", "Ga", "Ga", "Ga", "Ga", "Ga", "N", "N", "N", "N", "N", "N", "N", "Ga", "Ga", "Ga", "Ga", "Ga", "Ga", "Ga", "N", "N", "N", "N", "N", "N", "N", "Ga", "Ga", "Ga", "Ga", "Ga", "Ga", "Ga", "N", "N", "N", "N", "N", "N", "N", "Ga", "Ga", "Ga", "Ga", "Ga", "Ga", "Ga", "Ga", "Ga", "N", "Ga", "N", "Ga", "N", "N", "N", "N", "N", "Ga", "Ga", "Ga", "Ga", "Ga", "Ga", "N", "N", "Ga", "N", "Ga", "Ga", "N", "N", "N", "N", "Ca", "Ca", "Ca", "Ca", "Sb", "Sb", "Sb", "Ca", "Ca", "Ca", "Ca", "Sb", "Sb", "Sb", "Ca", "Ca", "Ca", "Ca", "Ca", "Ca", "Sb", "Sb", "Sb", "Ca", "Ca", "Ca"], "cartesian_positions_angstrom": [[-4.689, -3.226, -15.632], [-5.202, -0.18, -14.514], [-3.58, 4.579, -14.372], [-0.668, 0.941, -14.303], [-3.27, 1.818, -12.737], [-1.57, 6.454, -12.536], [-6.641, -1.971, -12.45], [-3.17, -1.584, -12.442], [-6.187, 3.592, -12.368], [-4.783, -2.756, -10.904], [-6.461, -0.047, -10.771], [-7.875, 2.722, -10.749], [-4.749, 2.743, -10.738], [-3.189, 5.635, -10.758], [-3.19, 0.048, -10.741], [-1.633, 2.752, -10.721], [-4.819, -0.874, -10.099], [-4.718, 4.621, -10.085], [-6.403, -3.723, -10.082], [-1.563, -0.836, -10.031], [-1.674, 4.602, -10.028], [-6.328, 1.777, -10.02], [-3.185, 1.846, -9.963], [-4.789, -0.921, -8.134], [-4.78, 4.614, -8.128], [-6.369, -3.681, -8.124], [-1.589, -0.895, -8.081], [-6.361, 1.829, -8.075], [-1.612, 4.604, -8.078], [-3.189, 1.845, -8.042], [-4.781, -2.756, -7.486], [-3.194, 5.541, -7.46], [-7.956, 2.766, -7.459], [-6.38, -0.011, -7.458], [-3.198, -0.005, -7.454], [-1.583, 2.763, -7.453], [-4.784, 2.777, -7.45], [-4.782, -2.759, -5.525], [-6.376, -0.003, -5.506], [-3.194, -0.002, -5.503], [-4.782, 2.77, -5.501], [0.004, 0.004, -5.506], [-1.588, 2.761, -5.502], [-3.191, 5.527, -5.507], [-6.371, -3.68, -4.869], [-1.596, 4.603, -4.87], [-4.784, -0.923, -4.868], [-6.375, 1.841, -4.87], [-1.594, -0.916, -4.87], [-3.188, 1.842, -4.872], [-4.784, 4.609, -4.868], [-6.377, -3.682, -2.917], [-1.594, 4.602, -2.917], [-4.783, -0.92, -2.917], [-6.377, 1.841, -2.917], [-1.594, -0.92, -2.917], [-3.188, 1.841, -2.917], [-4.783, 4.602, -2.917], [-4.783, -2.761, -2.277], [-6.377, 0.0, -2.277], [-3.188, 0.0, -2.277], [-4.783, 2.761, -2.277], [0.0, 0.0, -2.277], [-1.594, 2.761, -2.277], [-3.188, 5.522, -2.277], [-4.783, -2.761, -0.32], [-6.377, 0.0, -0.32], [-3.188, 0.0, -0.32], [-4.783, 2.761, -0.32], [0.0, 0.0, -0.32], [-1.594, 2.761, -0.32], [-3.188, 5.522, -0.32], [-6.377, -3.682, 0.32], [-1.594, 4.602, 0.32], [-4.783, -0.92, 0.32], [-6.377, 1.841, 0.32], [-1.594, -0.92, 0.32], [-3.188, 1.841, 0.32], [-4.783, 4.602, 0.32], [-6.377, -3.682, 2.277], [-1.594, 4.602, 2.277], [-4.783, -0.92, 2.277], [-6.377, 1.841, 2.277], [-1.594, -0.92, 2.277], [-3.188, 1.841, 2.277], [-4.783, 4.602, 2.277], [-4.783, -2.761, 2.917], [-6.377, 0.0, 2.917], [-3.188, 0.0, 2.917], [-4.783, 2.761, 2.917], [0.0, 0.0, 2.917], [-1.594, 2.761, 2.917], [-3.188, 5.522, 2.917], [-4.814, -2.786, 4.968], [-6.361, -0.01, 4.982], [-3.241, -0.047, 4.936], [-4.777, 2.797, 4.889], [0.018, 0.034, 4.818], [-1.571, 2.751, 4.847], [-3.158, 5.546, 4.788], [-6.422, -3.718, 5.644], [-1.624, 4.584, 5.229], [-4.804, -1.008, 5.761], [-6.378, 1.877, 5.266], [-1.57, -0.932, 5.582], [-3.209, 1.824, 5.63], [-4.719, 4.676, 5.659], [-0.739, -0.51, 7.776], [-3.891, 5.091, 7.945], [-5.264, -1.273, 7.853], [-2.372, 2.265, 7.836], [-6.869, -4.013, 7.592], [-5.319, 2.342, 8.455], [-2.24, 4.098, 8.491], [-7.01, 1.514, 8.487], [-2.14, -1.403, 8.824], [-3.763, 1.417, 8.986], [-5.363, 4.164, 8.799], [-6.913, -0.468, 8.63], [-5.475, -3.176, 8.628], [-3.85, -0.505, 8.976], [-2.072, -1.486, 10.724], [-7.072, 1.52, 10.599], [-2.305, 4.134, 10.559], [-7.069, -0.361, 10.599], [-5.623, -3.286, 10.588], [-5.461, 4.182, 10.783], [-3.709, -0.502, 11.146], [-3.808, 1.419, 10.982], [-7.118, -4.144, 11.289], [-5.48, 2.326, 11.436], [-2.256, 2.447, 11.553], [-3.831, 5.025, 11.415], [-2.206, 7.794, 11.619], [-5.646, -1.454, 11.982], [-3.601, 3.639, 13.297], [-2.501, -0.929, 13.384], [-6.778, 2.064, 13.392], [-4.788, -3.349, 14.533], [-3.814, 1.2, 15.354], [-8.404, 0.199, 15.33], [-7.444, -2.82, 15.797], [-3.388, -1.622, 16.859], [-6.337, 2.596, 16.795], [-8.337, -0.086, 18.399], [-7.269, -5.399, 18.748], [-4.679, 4.346, 19.221], [-5.497, -0.268, 19.341], [-5.956, -3.083, 20.07], [-3.396, 1.714, 18.458], [-2.847, -1.022, 21.026], [-6.426, 2.216, 21.055], [-6.149, -0.773, 22.673], [-3.475, 3.957, 22.145], [-3.875, 1.128, 23.129], [-4.733, -3.421, 23.012], [-8.532, 1.039, 23.177], [-7.426, -4.274, 24.203], [-3.425, -1.479, 25.199], [-5.813, 2.407, 25.229]]}}], "notes_on_the_results": {"notes": ["at electron barriers under 0.29 eV the Fermi level is inside r²SCAN's own conduction band, whose electrons may hold the barrier up", "the search could add or remove atoms at the chemical potentials given, as if from a reservoir, and the interface energy includes what that gained; had the two crystals been their only source, with pure elements left over, the same cells would give 1.71 J/m², or less if those elements reacted in turn"]}, "run_times": ["structure search with the learned potential PET-MAD (160 atoms): 684 s on 16 vCPUs (AMD EPYC).", "r²SCAN relaxation in our DFT code (160 atoms): 426 s on 16 vCPUs (Intel Xeon).", "r²SCAN single point in our DFT code (160 atoms): 1,341 s on 16 vCPUs (Intel Xeon)."]}